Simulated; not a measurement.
{"material": "A free film of tetragonal (P4₂/nmc) HfO2 with (001) faces, 6 layers of cations thick, at its crystal's own lattice, with 1 × (NH3 taken up) on each face of the cell", "series": ["A free film of tetragonal (P4₂/nmc) HfO2 with (001) faces, 6 layers of cations thick, at its crystal's own lattice, with both faces ended alike. What changes is the ending.", "A free film of HfO2 with faces that come from the fluorite cube's {100}, 6 layers of cations thick, at its crystal's own lattice, with 1 × (NH3 taken up) on each face of the cell. What changes is the phase and its face.", "A free film of a compound in the phase tetragonal (P4₂/nmc) with (001) faces, 6 layers of cations thick, at its crystal's own lattice, with 1 × (NH3 taken up) on each face of the cell. What changes is the compound.", "A free film of tetragonal (P4₂/nmc) HfO2 with (001) faces, 6 layers of cations thick, at its crystal's own lattice, with n × (NH3 taken up) on each face of the cell. What changes is the number n."], "method": "Plane-wave PAW DFT in VASP 6.6.1, with static nuclei and a 600 eV cutoff, on a neutral periodic film of Hf12O24H6N2 with 14 Å of vacuum and a dipole correction. It was cut from the crystal's r²SCAN+rVV10 structure (indexed on a cell of 3.565, 3.565 and 5.157 Å at 90.0°, 90.0° and 90.0°), with a face of 5.042 × 5.042 Å at 90.0°. Energies are on a 2×2 k-mesh that is shifted off Γ. Levels are on a 2×2 one with Γ, which can miss a band's edge, and so are HSE06's energies, as differences from r²SCAN+rVV10's. One-shot HSE06 is HSE06's energy and levels on r²SCAN+rVV10's orbitals, without self-consistency. There is no vibrational energy, substrate or electrode. The learned potential PET-MAD, with an electrostatic term of ours, relaxed 494 arrangements of a face on 1 cut of the crystal, with the inside held, and then 90 whole films. It also relaxed 2 starts made from the forms that like films take at another thickness or strain, in a smaller cell or in a like compound. This film comes from such a start. With steps from PET-MAD, r²SCAN+rVV10 relaxed 3 structures, and this is the lowest. The others ended +0.15 and +0.88 eV from it. One that only DFT keeps may have little or no barrier against leaving its phase. No larger cell was searched, and no other phase unless this film or a like one fell into it. Every atom was free, with no symmetry. The other functionals' values are single points on that structure and on its crystal's. By our own marks, a film keeps its phase if at most a twentieth of its middle layers' bonds break, as few are new, and as vectors they lie within 0.3 Å of the crystal's on average, and keep 40% of the differences between their lengths. A bond that moves by over 1.2 Å counts as broken.", "known_errors": ["r²SCAN+rVV10's adsorption energies of water, with no vibrations, against 10 heats measured on oxides' powders: 39% off on average (our mark is 25%), and 10 are too large in size; the changes between them are 59% off (mark 50%), and 26 of 33 go the right way. This missed our marks.", "r²SCAN+rVV10's adsorption energies of water and ammonia, with no vibrations, against 6 from thermal desorption off single faces of TiO2 and MgO: 24% off on average (our mark is 25%), and 5 are too large in size; the changes between them are 40% off (mark 50%), and 6 of 6 go the right way. This met our marks.", "r²SCAN+rVV10's surface energies with water, against 7 measured on powders: 62% off on average (our mark is 25%), and 0 are too large in size; the changes between them are 92% off (mark 50%), and 13 of 17 go the right way. This missed our marks.", "The crystals' ionisation energies in HSE06, one-shot or self-consistent, against 9 from photoemission on oxides and GaN: 7% off on average (our mark is 10%), and 3 are too large in size; the changes between them are 71% off (mark 50%), and 24 of 27 go the right way. This missed our marks.", "A search with twice the effort, from another seed, found a lower form, by over 0.02 J/m², in 3 of 34 films with an ending or moved ions that keep their phase. The largest gain was 0.09 J/m², or 8% of their mean surface energy.", "The records give the forms so found, but a film with no such start may have missed as much.", "With hydrogen on the faces, the levels depend on which of several nearly tied arrangements is lowest. In 33 of our first 94 watered films with several forms, those within 0.1 eV of each other differed by over 0.5 eV in the vacuum's step, and by up to 1.9 eV, or 30% of an ionisation energy.", "In PBEsol, Quantum ESPRESSO's energies for each area differ from VASP's by 1.1% on average, in 82 of our bare films.", "On average over the 348 of our bare HfO2 films that had both, one-shot HSE06 differs from self-consistent HSE06 by 0.3% in the energy for each area, +0.05 eV (+0.6%) in the ionisation energy and +0.13 eV (+2.5%) in the gap.", "Another code, our DFT code, with its own PAW files, puts the polar, antipolar and tetragonal crystals' r²SCAN+rVV10 energies over the monoclinic's within 2.1 meV per cation of VASP's, and within 3.5%."], "doubts": ["Some of these results are doubtful; see the notes after them."], "thickness_at_the_crystal's_density_nm": 1.55, "r²SCAN+rVV10_phase": "Of the 48 bonds that its middle has as cut, it has broken 6, and it has made 0 new. As vectors they lie 0.58 Å from the crystal's, and have 163% of the differences between their lengths. The coordination there is 6.6. So it has left its phase, as it was cut. Of the compound's crystals that we calculated, each turned and strained to fit, the nearest to its middle is monoclinic (P2₁/c), with the atoms a root-mean-square 0.14 Å off, and the next is non-polar orthorhombic (Pbcn), at 0.34 Å.", "energies": {"about": "The film's energy over that of its crystal and the gases, for the area of its two faces, so it's their mean. The cell takes up 2 NH3, as free molecules at 0 K.", "excess_energy_J_per_m2": {"r²SCAN+rVV10": 0.641, "r²SCAN": 0.426, "PBEsol": 0.379, "LDA": 0.428, "one-shot HSE06": 0.336, "HSE06": 0.33, "spread_as_percent_of_the_main_value": 49}, "the_compound's_usual_phase": "monoclinic (P2₁/c)", "the_film's_energy_over_that_phase's_crystal_and_the_gases_meV_per_cation": {"r²SCAN+rVV10": 297.3, "r²SCAN": 260.2, "PBEsol": 235.2, "LDA": 227.8, "one-shot HSE06": 244.3, "HSE06": 242.0}, "its_own_crystal's_part_of_that_meV_per_cation": {"r²SCAN+rVV10": 127.8, "r²SCAN": 147.5, "PBEsol": 134.8, "LDA": 114.6, "one-shot HSE06": 155.5, "HSE06": 154.7}, "coverage": "3.93 × (NH3 taken up) per nm²", "energy_of_the_change_from_the_bare_film_eV": {"for": "each (NH3 taken up)", "r²SCAN+rVV10": -1.799, "r²SCAN": -1.681, "PBEsol": -1.689, "LDA": -2.095, "one-shot HSE06": -1.582, "HSE06": -1.585, "methods_agree_on_the_sign": "yes"}}, "r²SCAN+rVV10_stress": {"about": "The film's stress beyond its crystal's, as the mean of its two faces. It's positive where a face would shrink, and x is along the cell's first axis.", "excess_stress_N_per_m": {"xx": -2.4, "yy": -3.97, "xy": -4.55}}, "levels_eV": {"the_top's_vacuum_over_the_bottom's": {"r²SCAN+rVV10": -0.01, "r²SCAN": -0.01, "PBEsol": -0.01, "LDA": -0.01, "HSE06": -0.01}, "about_the_edges": "Against the vacuum beside each face. The film's own edges are its last filled and first empty levels, wherever in the film they lie.", "the_film's_own_edges": {"r²SCAN+rVV10": {"top": {"ionisation_energy": 5.29, "electron_affinity": 0.53}, "bottom": {"ionisation_energy": 5.3, "electron_affinity": 0.54}, "gap": 4.76}, "one-shot HSE06": {"top": {"ionisation_energy": 6.04, "electron_affinity": 0.55}, "bottom": {"ionisation_energy": 6.05, "electron_affinity": 0.56}, "gap": 5.49}, "HSE06": {"top": {"ionisation_energy": 5.98, "electron_affinity": 0.63}, "bottom": {"ionisation_energy": 5.98, "electron_affinity": 0.63}, "gap": 5.35}}}, "r²SCAN+rVV10_structure": {"about": "Coordinations are Hoppe's effective ones, with their weighted bond lengths. An anion's charge is Bader's, with its hydrogens'. A face's anions are those down to 1.2 Å under its outer layer of cations.", "space_group_within_0.05_A": "P-1", "its_cut_leaves_two_like_faces": true, "the_crystal": {"coordination": 6.8, "bond_A": 2.143, "bader_charge_e": 2.67, "anions": ["8 O on 4 cations at 2.21 Å, -1.33 e"]}, "layers_of_cations_from_the_top": {"coordination": [5.4, 6.4, 6.6, 6.6, 6.4, 5.4], "bond_A": [2.07, 2.102, 2.106, 2.106, 2.102, 2.07], "bader_charge_e": [2.59, 2.64, 2.65, 2.65, 2.64, 2.59]}, "spacings_between_them_A": [2.664, 2.663, 2.658, 2.663, 2.664], "their_changes_from_the_crystal's_percent": [3.3, 3.3, 3.1, 3.3, 3.3], "each_face's_anions_and_any_foreign_ones_inside": {"top": ["1 NH3 on 1 cation at 2.34 Å, +0.06 e", "2 O on 2 cations at 2.03 Å, -1.30 e", "1 O on 3 cations at 2.05 Å, -1.29 e", "1 O on 4 cations at 2.21 Å, -1.35 e"], "bottom": ["1 NH3 on 1 cation at 2.34 Å, +0.06 e", "2 O on 2 cations at 2.03 Å, -1.30 e", "1 O on 3 cations at 2.05 Å, -1.29 e", "1 O on 4 cations at 2.21 Å, -1.35 e"]}, "cell_A": [[5.042, 0.0, 0.0], [0.0, 5.042, 0.0], [0.0, 0.0, 33.1]], "fractional_positions": {"H": "0.7514 0.6049 0.7890; 0.0592 0.6143 0.7712; 0.8589 0.8738 0.7646; 0.6414 0.1257 0.2354; 0.4403 0.3848 0.2289; 0.7477 0.3952 0.2110", "N": "0.8680 0.6702 0.7661; 0.6317 0.3293 0.2339", "O": "0.9509 0.1782 0.7333; 0.3905 0.6825 0.7231; 0.4821 0.2043 0.6819; 0.8657 0.7492 0.6683; 0.9545 0.2597 0.6548; 0.3337 0.8096 0.6393; 0.4142 0.3071 0.6016; 0.7857 0.7533 0.5856; 0.8805 0.2440 0.5755; 0.2513 0.6888 0.5587; 0.3322 0.1895 0.5215; 0.7022 0.7450 0.5046; 0.7982 0.2542 0.4954; 0.1682 0.8097 0.4785; 0.2489 0.3104 0.4413; 0.6198 0.7552 0.4245; 0.7146 0.2459 0.4144; 0.0861 0.6922 0.3984; 0.1664 0.1898 0.3607; 0.5457 0.7397 0.3452; 0.6344 0.2502 0.3317; 0.0181 0.7951 0.3181; 0.1097 0.3169 0.2769; 0.5493 0.8212 0.2667", "Hf": "0.7249 0.4637 0.7067; 0.1819 0.9649 0.6954; 0.6569 0.0409 0.6269; 0.0951 0.5393 0.6143; 0.5745 0.4584 0.5465; 0.0101 0.9589 0.5338; 0.4902 0.0403 0.4662; 0.9258 0.5408 0.4535; 0.4052 0.4599 0.3857; 0.8434 0.9584 0.3731; 0.3183 0.0345 0.3046; 0.7753 0.5357 0.2933"}}, "notes_on_the_results": {"doubts": ["The first empty level of the film lies so near the vacuum's that it may be a state of the vacuum.", "This film has left the phase that it was cut from, so its values are those of the lowest form that was found, and its energy for each area isn't that phase's surface energy. ", "The bare film that its change counts from is only metastable, 0.19 J/m² over one that has left the phase, in r²SCAN+rVV10."]}, "run_times": ["a crystal's r²SCAN+rVV10 relaxation in VASP, with steps from PET-MAD, 6 runs (12 atoms): 264 to 519 s each on 8 vCPUs (AMD EPYC).", "a search of the faces with the learned potential PET-MAD, 5 runs (36 to 44 atoms): 180 to 396 s each on 16 vCPUs (AMD EPYC, Intel Xeon).", "a film's r²SCAN+rVV10 relaxation in VASP, with steps from PET-MAD, 6 runs (36 to 44 atoms): 461 to 2,156 s each on 16 vCPUs (AMD EPYC).", "relaxations with the learned potential PET-MAD, 4 runs (36 to 44 atoms): 40 to 74 s each on 8 vCPUs (AMD EPYC, Intel Xeon).", "a film's single points in VASP, in r²SCAN+rVV10, r²SCAN, PBEsol and the LDA, with Bader's charges by critic2, 2 runs (36 to 44 atoms): 533 to 612 s each on 16 vCPUs (AMD EPYC).", "a film's one-shot HSE06 single point in VASP, after one in r²SCAN+rVV10, 2 runs (36 to 44 atoms): 317 to 349 s each on 16 vCPUs (AMD EPYC).", "a film's HSE06 single point in VASP, after one in r²SCAN+rVV10, 2 runs (36 to 44 atoms): 1,336 to 1,912 s each on 32 vCPUs (Intel Xeon).", "a crystal's single points in VASP, in r²SCAN+rVV10, r²SCAN, PBEsol and the LDA, with Bader's charges by critic2, 2 runs (12 atoms): 239 to 288 s each on 8 vCPUs (AMD EPYC).", "a crystal's one-shot HSE06 single point in VASP, after one in r²SCAN+rVV10, 3 runs (12 atoms): 135 to 173 s each on 8 vCPUs (AMD EPYC).", "a crystal's HSE06 single point in VASP, after one in r²SCAN+rVV10 (12 atoms): 555 s on 16 vCPUs (AMD EPYC).", "a crystal's HSE06 single point in VASP, after one in r²SCAN+rVV10, 2 runs (12 atoms): 583 to 947 s each on 32 vCPUs (AMD EPYC).", "a crystal's r²SCAN+rVV10 relaxation in VASP, with steps from PET-MAD, 3 runs (12 to 24 atoms): 415 to 482 s each on 16 vCPUs (AMD EPYC).", "a crystal's single points in VASP, in r²SCAN+rVV10, r²SCAN, PBEsol and the LDA, with Bader's charges by critic2 (12 atoms): 176 s on 16 vCPUs (AMD EPYC).", "a molecule's r²SCAN+rVV10 relaxation in VASP, and its single points in the other functionals (4 atoms): 344 s on 16 vCPUs (Intel Xeon)."]}